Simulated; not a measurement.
{"formula": "Rb2VF6", "space_group": "Immm", "property": "magnetic ground state among collinear orders", "method": {"name": "r²SCAN+U (U = 1 eV on V)", "program": "dft", "known_error": "On oxides and halides with a U in our tests, it told rightly whether a magnet has a net moment or is an antiferromagnet in 158 of 184, missed measured ordered moments by 0.3 μB on average, and gave an order to 10 of 11 that really have none. Its competing phases and elements may have used any of our builds. Put on one zero, their energies agreed within 0.13 meV per atom in nine of ten, but about one magnetic run in fifty ended in another state."}, "notes": ["The moments are spins alone, and a site's is that within a sphere whose radius is about 0.4 of its atom's shortest bond.", "In our tests on five chlorides and bromides, the gap in r²SCAN with a U was up to 1.5 eV too narrow. We have tested no fluoride, whose gap may be several eV too narrow.", "A U can give moments to a compound with one d electron that really has none, as it does the metal SrVO₃, and VO₂, whose ions really pair.", "With a U, an order of the d orbitals can distort a crystal far more than it really does."], "caution": "Some of these results are doubtful; see the notes after them.", "values": {"magnetic_order": "ferromagnetic", "kind_of_order_is_decided_in_this_method": false, "net_moment_μB_per_formula_unit": 1.0, "magnetisation_T": 0.075, "site_moments_μB": {"V": 0.78}}, "structure": {"cell": {"a": 5.942, "b": 6.001, "c": 8.694}, "sites": [["Rb", "4i", 0, 0, 0.2503], ["V", "2b", 0, 0.5, 0.5], ["F", "4j", 0.5, 0, 0.2148], ["F", "8n", 0.2845, 0.2196, 0]], "relaxed_in": "r²SCAN+U (U = 1 eV on V)", "starting_structure": "a calculated one from the Materials Project"}, "ground_state": {"method": "r²SCAN+U", "program": "dft", "energy_above_hull_meV_per_atom": 12}, "notes_on_the_results": {"notes": ["The lowest orders that were compared lie within 1 meV per magnetic atom of each other, so in this method the crystal would order only below about 10 K, if at all, unless other pairs of spins couple more strongly.", "The crystal's structure is within 0.1 Å of space group I4/mmm.", "The crystal's relaxation began in space group Fm-3m with 9 atoms in the primitive cell, and didn't keep that symmetry.", "The crystal lies 12 meV per atom above another structure of this formula, one built by analogy with a form of Rb₂NbF₆, in space group C2/m.", "The magnetic order is undecided, since the lowest states are too close to rank with confidence. One of them has opposed spins and no net moment, and the values are for another.", "This is the lowest state found from six collinear starts. With the full k-points, and relaxed only where that promised a gain, the best other state, in which the share of V–V pairs that are opposed is all at 5.94 Å, all at 6.00 Å and half at 6.06 Å, lies within 0.1 meV per V of it. The gap depends on the order: in r²SCAN+U and on the same k-points, another state, with opposed spins and no net moment, has a gap that is 0.09 eV wider.", "The electrons with a U may settle in several states, and this is the lowest that a search found in this cell. The orbitals with a U have less symmetry than the starting structure, and the atoms were free to follow. A run that starts from free atoms' orbitals, with high parallel spins, ends instead in a metal. That lies 54 meV per atom above the lowest state that a search of the orbitals finds, with both on a starting guess that a learned potential had relaxed and DFT hadn't."]}}